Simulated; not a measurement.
{"material": "InP₀.₈₁₂₅Sb₀.₁₈₇₅/ZnSe₀.₀₆₂₅Te₀.₉₃₇₅ on GaSb(110)", "family": "junctions between semiconductors of different families", "design": {"substrate": "GaSb", "face": "110", "first": "InP0.8125Sb0.1875", "second": "ZnSe0.0625Te0.9375"}, "junction": "InP₀.₈₁₂₅Sb₀.₁₈₇₅/ZnSe₀.₀₆₂₅Te₀.₉₃₇₅ on GaSb(110)", "substrate": "GaSb", "face": "110", "method": "VASP. Each layer is strained to the substrate's lattice and relaxed in r²SCAN+rVV10. Its band edges are HSE06's, plus the shift that spin–orbit coupling gives the valence edge in r²SCAN. A superlattice of the two, relaxed in r²SCAN, lines them up. An alloy's conduction edge is the centre of its lowest unfolded valley. Its valence edge comes from the centre of its cell's three top levels, split again by the standard three-band formula, with its parents' calculated splitting under this strain and the cell's own strength of spin–orbit coupling.", "check_against_measurements": {"summary": "Against 14 measured junctions between families, the barrier for holes missed by 0.38 eV on average and by up to 0.75. Ten have germanium or its tin alloy as one side, six of them from one laboratory, and all ten steps came out too large in size. Only two join a III–V to a II–VI, and both came out about 0.2 eV too small. The other two, with silicon and copper chloride, came out 0.6 eV too small, and silicon-rich layers were left out of these rules after that was seen. Ten were measured on (001), where the offset depends on the interface's make-up, and all were calculated on (110). Barriers for electrons missed by 0.34 on average, their changes were no better than predicting none, and the gaps weren't scored.", "properties": {"barrier for holes": {"bar": "missed, with values 0.38 eV off on average against a bar of 0.34, though its error in a change is 0.17 where predicting no change has 0.49", "least_change_taken_as_resolved": "0.65 eV"}}, "failed": {"barrier for electrons": "an error in a change of 0.34 eV, against a bar of 0.17 and 0.33 for predicting no change"}}, "limits": "The atoms are at rest and the interfaces abrupt. Each layer is taken as coherent and uniform, whether or not it could be grown so. This method's gaps are mostly too small, by up to about 0.3 eV in cubic III–V compounds, 0.5 in cubic II–VI ones and 0.9 in ZnO, so it can close a narrow gap that is really open. Real interfaces between families mix and dope each other, which is left out. Against the centre of the top levels in cells of 256 atoms, in r²SCAN without spin–orbit coupling, an alloy's valence edge was mostly within 0.04 eV, but up to 0.12 too low in alloys of very unlike anions, whose highest, partly localised level lay up to 0.18 above it. The small cell also mixes the valleys, so the conduction edge can lie 0.3 eV above the cell's lowest level, and is then uncertain by about 0.1.", "definition": "A barrier is the step in energy that a carrier meets in passing from the first layer into the second, as the mean of the superlattice's two interfaces. For electrons it is the second layer's conduction edge less the first's, and for holes the first layer's valence edge less the second's.", "barriers_eV": {"HSE06": {"electrons": 1.154, "holes": 0.293}, "HSE06 with spin–orbit coupling": {"electrons": 1.154, "holes": 0.111}}, "alignment_as_calculated": "of type I, with both carriers in the first layer, though its smaller barrier is near enough to zero for the method's error to change the type", "first_layer": {"material": "InP0.8125Sb0.1875", "cell": "one special quasirandom structure of 32 atoms", "unstrained_a_by_Vegards_law_A": 6.005, "mean_strain_in_plane_percent": 1.73, "strain_along_growth_axis_percent": -1.14, "mean_tensile_stress_in_plane_GPa": 2.2, "mean_bond_lengths_A": {"In–P": 2.588, "In–Sb": 2.778}, "band_gap_eV": {"HSE06": 0.624, "HSE06 with spin–orbit coupling": 0.564}, "HSE06_valleys_above_conduction_edge_eV": {"Γ": [0.0], "L": [0.83, 0.83, 1.08, 1.08], "X": [1.36, 1.36, 1.28], "Δ": [1.4, 1.4, 1.36]}, "splitting_of_top_two_valence_bands_from_its_parents_under_this_strain_eV": 0.14, "small_cells_own_highest_level_above_the_valence_edge_eV": 0.035, "structure_before_relaxing": {"cell_A": [[8.639, 0.0, 0.0], [0.0, 12.218, 0.0], [0.0, 0.0, 8.405]], "symbols": ["In", "P", "In", "P", "In", "P", "In", "P", "In", "P", "In", "P", "In", "P", "In", "Sb", "In", "P", "In", "P", "In", "P", "In", "Sb", "In", "P", "In", "P", "In", "P", "In", "Sb"], "positions_A": [[0.0, 0.0, 1.051], [0.0, 1.527, 3.152], [2.16, 3.054, 3.152], [2.16, 4.582, 1.051], [0.0, 0.0, 5.253], [0.0, 1.527, 7.355], [2.16, 3.054, 7.355], [2.16, 4.582, 5.253], [0.0, 6.109, 1.051], [0.0, 7.636, 3.152], [2.16, 9.164, 3.152], [2.16, 10.691, 1.051], [0.0, 6.109, 5.253], [0.0, 7.636, 7.355], [2.16, 9.164, 7.355], [2.16, 10.691, 5.253], [4.32, 0.0, 1.051], [4.32, 1.527, 3.152], [6.48, 3.054, 3.152], [6.48, 4.582, 1.051], [4.32, 0.0, 5.253], [4.32, 1.527, 7.355], [6.48, 3.054, 7.355], [6.48, 4.582, 5.253], [4.32, 6.109, 1.051], [4.32, 7.636, 3.152], [6.48, 9.164, 3.152], [6.48, 10.691, 1.051], [4.32, 6.109, 5.253], [4.32, 7.636, 7.355], [6.48, 9.164, 7.355], [6.48, 10.691, 5.253]]}, "structure_after_relaxing": {"cell_A": [[8.639, 0.0, 0.0], [0.0, 12.218, 0.0], [0.0, 0.0, 8.396]], "symbols": ["In", "P", "In", "P", "In", "P", "In", "P", "In", "P", "In", "P", "In", "P", "In", "Sb", "In", "P", "In", "P", "In", "P", "In", "Sb", "In", "P", "In", "P", "In", "P", "In", "Sb"], "positions_A": [[0.019, -0.056, 1.05], [0.025, 1.58, 3.067], [2.16, 3.085, 3.119], [2.16, 4.6, 1.05], [0.001, 0.23, 5.248], [0.025, 1.58, 7.428], [2.16, 3.085, 7.376], [2.16, 4.593, 5.247], [0.003, 6.026, 1.05], [0.022, 7.607, 3.082], [2.16, 9.067, 3.002], [2.16, 10.7, 1.049], [0.127, 6.197, 5.248], [0.022, 7.607, 7.413], [2.16, 9.067, 7.492], [2.16, 10.708, 5.247], [4.301, -0.056, 1.05], [4.294, 1.58, 3.067], [6.48, 2.965, 3.004], [6.48, 4.596, 1.049], [4.319, 0.23, 5.248], [4.294, 1.58, 7.428], [6.48, 2.965, 7.491], [6.48, 4.597, 5.247], [4.316, 6.026, 1.05], [4.298, 7.607, 3.082], [6.48, 9.041, 3.025], [6.48, 10.691, 1.049], [4.193, 6.197, 5.248], [4.298, 7.607, 7.413], [6.48, 9.041, 7.47], [6.48, 10.711, 5.247]]}}, "second_layer": {"material": "ZnSe0.0625Te0.9375", "cell": "one special quasirandom structure of 32 atoms", "unstrained_a_by_Vegards_law_A": 6.059, "mean_strain_in_plane_percent": 0.83, "strain_along_growth_axis_percent": -0.52, "mean_tensile_stress_in_plane_GPa": 0.8, "mean_bond_lengths_A": {"Zn–Se": 2.507, "Zn–Te": 2.643}, "band_gap_eV": {"HSE06": 2.07, "HSE06 with spin–orbit coupling": 1.829}, "HSE06_valleys_above_conduction_edge_eV": {"Γ": [0.0], "L": [0.49, 0.49, 0.6, 0.6], "Δ": [0.88, 0.88, 0.9], "X": [0.95, 0.95, 0.9]}, "splitting_of_top_two_valence_bands_from_its_parents_under_this_strain_eV": 0.062, "small_cells_own_highest_level_above_the_valence_edge_eV": -0.0, "structure_before_relaxing": {"cell_A": [[8.639, 0.0, 0.0], [0.0, 12.218, 0.0], [0.0, 0.0, 8.527]], "symbols": ["Zn", "Se", "Zn", "Te", "Zn", "Te", "Zn", "Te", "Zn", "Te", "Zn", "Te", "Zn", "Te", "Zn", "Te", "Zn", "Te", "Zn", "Te", "Zn", "Te", "Zn", "Te", "Zn", "Te", "Zn", "Te", "Zn", "Te", "Zn", "Te"], "positions_A": [[0.0, 0.0, 1.066], [0.0, 1.527, 3.197], [2.16, 3.054, 3.197], [2.16, 4.582, 1.066], [0.0, 0.0, 5.329], [0.0, 1.527, 7.461], [2.16, 3.054, 7.461], [2.16, 4.582, 5.329], [0.0, 6.109, 1.066], [0.0, 7.636, 3.197], [2.16, 9.164, 3.197], [2.16, 10.691, 1.066], [0.0, 6.109, 5.329], [0.0, 7.636, 7.461], [2.16, 9.164, 7.461], [2.16, 10.691, 5.329], [4.32, 0.0, 1.066], [4.32, 1.527, 3.197], [6.48, 3.054, 3.197], [6.48, 4.582, 1.066], [4.32, 0.0, 5.329], [4.32, 1.527, 7.461], [6.48, 3.054, 7.461], [6.48, 4.582, 5.329], [4.32, 6.109, 1.066], [4.32, 7.636, 3.197], [6.48, 9.164, 3.197], [6.48, 10.691, 1.066], [4.32, 6.109, 5.329], [4.32, 7.636, 7.461], [6.48, 9.164, 7.461], [6.48, 10.691, 5.329]]}, "structure_after_relaxing": {"cell_A": [[8.639, 0.0, 0.0], [0.0, 12.218, 0.0], [0.0, 0.0, 8.524]], "symbols": ["Zn", "Se", "Zn", "Te", "Zn", "Te", "Zn", "Te", "Zn", "Te", "Zn", "Te", "Zn", "Te", "Zn", "Te", "Zn", "Te", "Zn", "Te", "Zn", "Te", "Zn", "Te", "Zn", "Te", "Zn", "Te", "Zn", "Te", "Zn", "Te"], "positions_A": [[-0.0, 0.076, 1.155], [-0.0, 1.527, 3.195], [2.059, 2.964, 3.199], [2.143, 4.561, 1.087], [0.0, 0.075, 5.232], [-0.0, 1.531, 7.457], [2.156, 3.049, 7.463], [2.143, 4.559, 5.31], [-0.0, 6.102, 1.058], [0.0, 7.645, 3.193], [2.161, 9.162, 3.202], [2.143, 10.725, 1.082], [0.0, 6.1, 5.323], [0.0, 7.647, 7.454], [2.153, 9.18, 7.462], [2.143, 10.726, 5.316], [4.32, -0.005, 1.066], [4.32, 1.542, 3.192], [6.58, 2.964, 3.199], [6.496, 4.561, 1.087], [4.32, -0.004, 5.316], [4.32, 1.535, 7.455], [6.483, 3.049, 7.463], [6.496, 4.559, 5.31], [4.32, 6.075, 1.078], [4.32, 7.642, 3.197], [6.479, 9.162, 3.202], [6.497, 10.725, 1.082], [4.32, 6.075, 5.313], [4.32, 7.637, 7.458], [6.486, 9.18, 7.462], [6.497, 10.726, 5.316]]}}, "superlattice_before_relaxing": {"cell_A": [[8.639, 0.0, 0.0], [0.0, 12.218, 0.0], [0.0, 0.0, 33.84]], "symbols": ["In", "P", "In", "P", "In", "P", "In", "P", "In", "P", "In", "P", "In", "P", "In", "Sb", "In", "P", "In", "P", "In", "P", "In", "Sb", "In", "P", "In", "P", "In", "P", "In", "Sb", "In", "P", "In", "P", "In", "P", "In", "P", "In", "P", "In", "P", "In", "P", "In", "Sb", "In", "P", "In", "P", "In", "P", "In", "Sb", "In", "P", "In", "P", "In", "P", "In", "Sb", "Zn", "Se", "Zn", "Te", "Zn", "Te", "Zn", "Te", "Zn", "Te", "Zn", "Te", "Zn", "Te", "Zn", "Te", "Zn", "Te", "Zn", "Te", "Zn", "Te", "Zn", "Te", "Zn", "Te", "Zn", "Te", "Zn", "Te", "Zn", "Te", "Zn", "Se", "Zn", "Te", "Zn", "Te", "Zn", "Te", "Zn", "Te", "Zn", "Te", "Zn", "Te", "Zn", "Te", "Zn", "Te", "Zn", "Te", "Zn", "Te", "Zn", "Te", "Zn", "Te", "Zn", "Te", "Zn", "Te", "Zn", "Te"], "positions_A": [[0.019, 12.162, 1.05], [0.025, 1.58, 3.067], [2.16, 3.085, 3.119], [2.16, 4.6, 1.05], [0.001, 0.23, 5.248], [0.025, 1.58, 7.428], [2.16, 3.085, 7.376], [2.16, 4.593, 5.247], [0.003, 6.026, 1.05], [0.022, 7.607, 3.082], [2.16, 9.067, 3.002], [2.16, 10.7, 1.049], [0.127, 6.197, 5.248], [0.022, 7.607, 7.413], [2.16, 9.067, 7.492], [2.16, 10.708, 5.247], [4.301, 12.162, 1.05], [4.294, 1.58, 3.067], [6.48, 2.965, 3.004], [6.48, 4.596, 1.049], [4.319, 0.23, 5.248], [4.294, 1.58, 7.428], [6.48, 2.965, 7.491], [6.48, 4.597, 5.247], [4.316, 6.026, 1.05], [4.298, 7.607, 3.082], [6.48, 9.041, 3.025], [6.48, 10.691, 1.049], [4.193, 6.197, 5.248], [4.298, 7.607, 7.413], [6.48, 9.041, 7.47], [6.48, 10.711, 5.247], [0.019, 12.162, 9.446], [0.025, 1.58, 11.463], [2.16, 3.085, 11.515], [2.16, 4.6, 9.445], [0.001, 0.23, 13.643], [0.025, 1.58, 15.824], [2.16, 3.085, 15.772], [2.16, 4.593, 13.643], [0.003, 6.026, 9.445], [0.022, 7.607, 11.477], [2.16, 9.067, 11.398], [2.16, 10.7, 9.445], [0.127, 6.197, 13.643], [0.022, 7.607, 15.809], [2.16, 9.067, 15.888], [2.16, 10.708, 13.643], [4.301, 12.162, 9.446], [4.294, 1.58, 11.463], [6.48, 2.965, 11.4], [6.48, 4.596, 9.445], [4.319, 0.23, 13.643], [4.294, 1.58, 15.824], [6.48, 2.965, 15.887], [6.48, 4.597, 13.643], [4.316, 6.026, 9.445], [4.298, 7.607, 11.477], [6.48, 9.041, 11.421], [6.48, 10.691, 9.445], [4.193, 6.197, 13.643], [4.298, 7.607, 15.809], [6.48, 9.041, 15.866], [6.48, 10.711, 13.643], [8.639, 0.076, 17.947], [0.0, 1.527, 19.987], [2.059, 2.964, 19.991], [2.143, 4.561, 17.879], [0.0, 0.075, 22.024], [0.0, 1.531, 24.249], [2.156, 3.049, 24.255], [2.143, 4.559, 22.102], [8.639, 6.102, 17.85], [0.0, 7.645, 19.985], [2.161, 9.162, 19.993], [2.143, 10.725, 17.874], [0.0, 6.1, 22.115], [0.0, 7.647, 24.246], [2.153, 9.18, 24.254], [2.143, 10.726, 22.108], [4.32, 12.213, 17.858], [4.32, 1.542, 19.984], [6.58, 2.964, 19.991], [6.496, 4.561, 17.879], [4.32, 12.214, 22.108], [4.32, 1.535, 24.247], [6.483, 3.049, 24.255], [6.496, 4.559, 22.102], [4.32, 6.075, 17.87], [4.32, 7.642, 19.988], [6.479, 9.162, 19.993], [6.497, 10.725, 17.874], [4.32, 6.075, 22.105], [4.32, 7.637, 24.25], [6.486, 9.18, 24.254], [6.497, 10.726, 22.108], [8.639, 0.076, 26.471], [0.0, 1.527, 28.511], [2.059, 2.964, 28.515], [2.143, 4.561, 26.403], [0.0, 0.075, 30.548], [0.0, 1.531, 32.773], [2.156, 3.049, 32.779], [2.143, 4.559, 30.626], [8.639, 6.102, 26.374], [0.0, 7.645, 28.509], [2.161, 9.162, 28.518], [2.143, 10.725, 26.398], [0.0, 6.1, 30.639], [0.0, 7.647, 32.77], [2.153, 9.18, 32.778], [2.143, 10.726, 30.632], [4.32, 12.213, 26.382], [4.32, 1.542, 28.508], [6.58, 2.964, 28.515], [6.496, 4.561, 26.403], [4.32, 12.214, 30.632], [4.32, 1.535, 32.771], [6.483, 3.049, 32.779], [6.496, 4.559, 30.626], [4.32, 6.075, 26.394], [4.32, 7.642, 28.513], [6.479, 9.162, 28.518], [6.497, 10.725, 26.398], [4.32, 6.075, 30.629], [4.32, 7.637, 32.774], [6.486, 9.18, 32.778], [6.497, 10.726, 30.632]]}, "superlattice_after_relaxing": {"cell_A": [[8.639, 0.0, 0.0], [0.0, 12.218, 0.0], [0.0, 0.0, 33.84]], "symbols": ["In", "P", "In", "P", "In", "P", "In", "P", "In", "P", "In", "P", "In", "P", "In", "Sb", "In", "P", "In", "P", "In", "P", "In", "Sb", "In", "P", "In", "P", "In", "P", "In", "Sb", "In", "P", "In", "P", "In", "P", "In", "P", "In", "P", "In", "P", "In", "P", "In", "Sb", "In", "P", "In", "P", "In", "P", "In", "Sb", "In", "P", "In", "P", "In", "P", "In", "Sb", "Zn", "Se", "Zn", "Te", "Zn", "Te", "Zn", "Te", "Zn", "Te", "Zn", "Te", "Zn", "Te", "Zn", "Te", "Zn", "Te", "Zn", "Te", "Zn", "Te", "Zn", "Te", "Zn", "Te", "Zn", "Te", "Zn", "Te", "Zn", "Te", "Zn", "Se", "Zn", "Te", "Zn", "Te", "Zn", "Te", "Zn", "Te", "Zn", "Te", "Zn", "Te", "Zn", "Te", "Zn", "Te", "Zn", "Te", "Zn", "Te", "Zn", "Te", "Zn", "Te", "Zn", "Te", "Zn", "Te", "Zn", "Te"], "positions_A": [[0.013, 12.031, 1.171], [0.024, 1.534, 3.087], [2.159, 3.04, 3.098], [2.16, 4.52, 1.01], [-0.001, 0.169, 5.262], [0.023, 1.525, 7.432], [2.158, 3.029, 7.36], [2.159, 4.539, 5.238], [-0.002, 5.909, 1.151], [0.024, 7.552, 3.104], [2.158, 9.007, 2.915], [2.163, 10.625, 0.948], [0.124, 6.139, 5.266], [0.02, 7.559, 7.414], [2.158, 9.023, 7.455], [2.159, 10.643, 5.188], [4.307, 12.034, 1.195], [4.294, 1.537, 3.103], [6.478, 2.914, 2.921], [6.478, 4.52, 0.939], [4.319, 0.168, 5.269], [4.294, 1.528, 7.431], [6.479, 2.918, 7.456], [6.48, 4.532, 5.193], [4.32, 5.916, 1.14], [4.294, 7.553, 3.099], [6.48, 8.97, 2.965], [6.477, 10.625, 1.002], [4.194, 6.138, 5.263], [4.298, 7.558, 7.414], [6.479, 8.994, 7.44], [6.479, 10.645, 5.202], [0.016, 12.11, 9.454], [0.021, 1.513, 11.487], [2.156, 3.022, 11.479], [2.157, 4.548, 9.424], [0.001, 0.167, 13.687], [0.034, 1.537, 15.856], [2.156, 2.993, 15.63], [2.16, 4.56, 13.583], [0.001, 5.976, 9.442], [0.019, 7.558, 11.47], [2.157, 9.017, 11.378], [2.158, 10.648, 9.421], [0.126, 6.152, 13.638], [0.026, 7.528, 15.816], [2.157, 8.955, 15.828], [2.163, 10.654, 13.632], [4.301, 12.108, 9.443], [4.295, 1.523, 11.458], [6.48, 2.912, 11.385], [6.479, 4.54, 9.423], [4.317, 0.178, 13.643], [4.282, 1.531, 15.808], [6.477, 2.854, 15.796], [6.477, 4.563, 13.62], [4.316, 5.976, 9.446], [4.297, 7.559, 11.475], [6.479, 8.994, 11.399], [6.478, 10.639, 9.422], [4.191, 6.158, 13.65], [4.291, 7.518, 15.845], [6.479, 8.897, 15.778], [6.474, 10.657, 13.63], [8.659, 0.218, 17.805], [0.002, 1.561, 19.972], [2.061, 2.99, 20.024], [2.142, 4.636, 17.939], [0.006, 0.121, 22.021], [0.002, 1.584, 24.248], [2.157, 3.106, 24.272], [2.145, 4.614, 22.113], [8.645, 6.203, 17.731], [-0.005, 7.693, 19.952], [2.162, 9.202, 20.057], [2.144, 10.814, 17.973], [-0.001, 6.159, 22.101], [0.001, 7.695, 24.249], [2.155, 9.226, 24.282], [2.148, 10.778, 22.148], [4.296, 12.353, 17.691], [4.325, 1.571, 19.949], [6.587, 2.995, 20.057], [6.498, 4.643, 17.989], [4.323, 12.27, 22.097], [4.32, 1.588, 24.248], [6.484, 3.099, 24.281], [6.497, 4.614, 22.137], [4.314, 6.175, 17.759], [4.325, 7.689, 19.962], [6.478, 9.228, 20.024], [6.491, 10.82, 17.911], [4.323, 6.131, 22.093], [4.321, 7.686, 24.25], [6.487, 9.228, 24.276], [6.499, 10.78, 22.136], [8.643, 0.122, 26.466], [0.002, 1.586, 28.499], [2.058, 3.026, 28.547], [2.144, 4.615, 26.426], [0.003, 0.129, 30.52], [-0.001, 1.596, 32.742], [2.156, 3.166, 32.945], [2.142, 4.592, 30.689], [8.641, 6.155, 26.386], [0.002, 7.696, 28.524], [2.162, 9.214, 28.535], [2.147, 10.776, 26.417], [0.004, 6.149, 30.654], [-0.005, 7.731, 32.773], [2.159, 9.308, 32.862], [2.142, 10.779, 30.645], [4.321, 12.269, 26.393], [4.32, 1.601, 28.519], [6.584, 3.019, 28.532], [6.497, 4.615, 26.423], [4.319, 12.267, 30.635], [4.321, 1.598, 32.785], [6.483, 3.175, 32.879], [6.5, 4.601, 30.648], [4.321, 6.127, 26.397], [4.32, 7.692, 28.518], [6.479, 9.215, 28.543], [6.497, 10.776, 26.418], [4.319, 6.111, 30.622], [4.326, 7.723, 32.74], [6.482, 9.333, 32.893], [6.5, 10.781, 30.657]]}, "run_times": ["r²SCAN+rVV10 relaxation of a strained layer in VASP, 2 runs (32 atoms): 1,696 to 2,262 s each on 16 vCPUs (AMD EPYC).", "r²SCAN and HSE06 levels of a strained layer in VASP, 2 runs (32 atoms): 2,238 to 2,594 s each on 16 vCPUs (Intel Xeon).", "r²SCAN levels of a strained layer, without and with spin–orbit coupling, in VASP, 2 runs (32 atoms): 633 to 787 s each on 16 vCPUs (AMD EPYC).", "r²SCAN relaxation of the superlattice in VASP (128 atoms): 4,310 s on 60 vCPUs (AMD EPYC)."]}